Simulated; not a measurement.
{"film": "amorphous In–Sb oxide (In:Sb = 5:1)", "defect": "an oxygen vacancy", "method": "Plane-wave PAW DFT in our DFT code, at the one k-point (¼, ¼, ¼) and at the film's own fixed lattice. r²SCAN found the structures, with the middle of a smooth cutoff at 330 eV in the searches and then at 540 eV. HSE06, DD-PBE0 and HISS are single points at those structures, at 510 eV. DD-PBE0 has 1/ε∞ = 0.25 of exact exchange, by the film's calculated ε∞, and HISS is a double range-separated hybrid. An even number of electrons was relaxed without spin, and then tested for a lower magnetic state in r²SCAN, but in the hybrids only at saddles with a narrow gap. \"HSE06, relaxed\" is no single point, but has each structure converged again in HSE06. At each charge DFT relaxed starting structures about the site, and for a full shell that stayed there a learned potential proposed more. The lowest form at the site was taken, which needn't be the lowest in the cell. Where hops were searched, it then settled, step by step, into any lower minimum that it reaches with its electrons kept, either over less than 0.2 eV or, if that minimum is no hop away, by a way no higher than its lowest hop. Values are for the settled form unless they say otherwise. A vacancy lies at that O site of the perfect film which is left over when all O are matched to those by the least movement, so it can move while trapped electrons stay on some of the same metals. An ionised one often settles at another site, and its main level then includes that move. Annealing, which wasn't done, would let an ionised one find lower sites and the glass close up further about it, and so raise its levels. Where no other start held two electrons, some moved metals or an O by 1 to 3 Å to make room for them, and how fast such a form arises is unknown. A formation energy has the Fermi level at the conduction edge, counts O from ½O₂ and H from ½H₂ at rest, and has Kumagai and Oba's correction for a charge's images. A level (q/q′) is the Fermi level at which those charges tie. Levels are counted from the same method's conduction edge in the perfect cell, with its atoms at rest, so a negative one is in the gap and a positive one in the band. A hop moves an O or H by over 1.5 Å to another site, or changes what an H is bonded to. It keeps any trapped electrons at every minimum and saddle on its way, and in r²SCAN has a barrier back of at least 0.15 eV. Its barrier is r²SCAN's highest saddle over the start, with no zero-point energy or correction for images. Where it has several, those within 0.1 eV of that one were tested too, and some lower ones, as where its prefactor is large. Its rate adds the waiting time over any of them that lengthens the wait by a quarter or more in some method. An untested one may still be the slowest. A rate is along that one way, and counts no time in any minimum but the start. A hop's end may fall further. A single hop may be undone, so these aren't the activation energies of diffusion. Rates are from harmonic transition-state theory with quantum modes and no thermal expansion, times Skodje and Truhlar's tunnelling factor for a parabolic barrier. A prefactor is one saddle's rate divided by exp(−barrier/kT), so it includes the zero-point energy, which the barrier leaves out. Every method's rate has r²SCAN's prefactor, in which any other mode within 15 cm⁻¹ of zero counts as 15. A site that has no such form, as one that traps nothing, has no value. A hop is a site's lowest of its sort in r²SCAN, even where the defect would sooner ionise. A site has no value where none of that sort was converged, and may have none where its search suggests a lower one, so those that have one needn't be typical. Nor has it one in a method in which the hop is shallow, with a filled level at its start or a counted saddle over the conduction edge or within 0.3 eV of it. Two sites of a cell that give the same values, as where they lead to one form, count once. Each quantity is over the sites that have it in all the methods shown, and a method that lacks over a fifth of its sites isn't shown. Sites are grouped by the metals about the vacant site, the hydroxyl's O or the hydride, and for a level about the O that was taken out.", "film's_making": "The film is modelled by 6 cubic and periodic cells of 160 atoms, with no surface and no hydrogen of their own. They're fully oxidised (In at +3, Sb at +5), so no cation dopes them, and they have no carriers. A learned potential cooled each from a melt, at 30 K/ps from 1,900 to 700 K, at no pressure. Its cations began mixed at random, and cells so small can't show whether they would separate. 4 more of this film's cells were dropped for an O–O bond. r²SCAN relaxed the cells to zero pressure, though a cube keeps a shear stress, mostly of 1 to 2 GPa, and aged them: it put a vacancy (neutral, and +2) or a proton at each O, or a hydride beside each metal atom, relaxed, undid that and relaxed again, and kept forms that were over 0.04 eV lower with no O–O or metal–metal bond. A wider search can still find lower ones. A sputtered or ALD film isn't made so, and its structure may differ.", "known_errors": {"levels": "A random sample of defects was repeated, across some tens of amorphous oxides of In or Sn with various other cations. At the same structures, 34 r²SCAN levels differed in VASP by 0.03 eV, and 70 formation energies by 0.05 (root mean squares; 2 and 4% of the gap). From each method's conduction edge, 136 levels lay on average 0.53 eV higher in r²SCAN than in the RPA with G₀W₀'s edge, and 0.38 higher in HSE06 (20 and 14% of G₀W₀'s gap). DD-PBE0's and HISS's differed from the RPA's by 2 and 4% of it (root mean squares), though their gaps are 19 and 23% wider. None of those was a one-electron level, or that of a hydroxyl's own search. The following tests are of the same methods in amorphous In–Ga–Zn oxides, and not in this film. At 34 sites r²SCAN's search was repeated with twice the effort and another seed. Of their 60 forms, 49 kept their energy within 0.05 eV. Seven came out lower, by up to 0.4 eV (about 30% of r²SCAN's gap), and four higher, by up to 0.75. Forms in five compositions were relaxed again in cells eight times as large, in r²SCAN at the lower cutoff and with no new search. Some bare vacancies then gave their electrons to the band, and fell by 0.4 to 1.5 eV (30% of r²SCAN's gap or more), so the small cell can hold forms that a film wouldn't. They were all three neutral ones whose filled level lay within 0.3 eV of the conduction edge, three of 13 from there to 0.7, and seven of nine at +1 within 0.6, but none of 13 deeper forms. With electrons kept at the defect, 39 levels moved by 0.05 eV (root mean square; 4% of that gap), and 81 formation energies by 0.06, but 20 others, in which more than five atoms move over 0.5 Å, by 0.18 (15%). Where the ionised vacancy barely stays at its site, how far it settles depends on the search. ", "hops": "A random sample of defects was repeated, across some tens of amorphous oxides of In or Sn with various other cations. At the same structures, 55 r²SCAN barriers differed in VASP by 0.04 eV (root mean square; 5% of their mean). Against the RPA at the same structures, 227 barriers differed by 14% of their mean in r²SCAN, 8% in HSE06, 7% in DD-PBE0 and 18% in HISS (root mean squares). On average r²SCAN's were 7% lower, and HISS's 7% higher. The following tests are of the same methods in amorphous In–Ga–Zn oxides, and not in this film. At 34 sites r²SCAN's search was repeated with twice the effort and another seed. Of their 50 lowest barriers, 37 stayed within 0.05 eV. The rest moved by a median of 24%, and three several-fold, mostly as the defect began in another form. At the full cutoff and with opposite finite differences, 12 hops' r²SCAN prefactors moved by 0.08 of a decade (root mean square; 20%), but the harmonic approximation itself wasn't tested. Converged again in cells eight times as large, in r²SCAN at the lower cutoff, 61 barriers moved by 0.10 eV (root mean square; 12% of their mean), and most where the defect rearranges the film widely. Nine more had saddles whose filled level lay over r²SCAN's conduction edge or within 0.3 eV of it, and at least four of those ionised. Even with their electrons kept at the defect, the nine fell by 25% on average (17% in HSE06 at those structures), and two by over 75%. "}, "lab_check": {"levels": "Nothing that this method gives for defects in this film has been checked against measurements. Against six measured amorphous oxides with Sn or Mg, HSE06's gaps were on average 31% too narrow, and HISS's and DD-PBE0's 12 and 15% off (root mean squares). What follows is of the same method in oxides of In, Ga and Zn alone. We found no measured thermodynamic level or formation energy of this defect in an amorphous film, so those and their trends with composition are unchecked. In crystalline ZnO, each method makes the vacancy deep, with no stable +1 charge, as is observed. Its filled level's depth there was 32% (1.0 eV) less than its absorption peak's energy in HSE06, which misses our bar of 0.8 eV, and 9 to 11% less in DD-PBE0 and HISS. With no bar set, 53 neutral vacancies' filled levels in amorphous InGaZnO₄ were compared with the mean optical depths of states in two sorts of transistor, which were put down to vacancies only by comparison with DFT. On average HSE06's were 17 and 31% too shallow, DD-PBE0's 36 and 13% too deep, and HISS's within 15%. HSE06's gap of amorphous InGaZnO₄ is 21% under measured ones, and DD-PBE0's and HISS's are 8 to 9% over.", "hops": "Nothing that this method gives for defects in this film has been checked against measurements. Against six measured amorphous oxides with Sn or Mg, HSE06's gaps were on average 31% too narrow, and HISS's and DD-PBE0's 12 and 15% off (root mean squares). What follows is of the same method in oxides of In, Ga and Zn alone. We found no measured barrier or rate that is known to be this defect's, so these values are unchecked. Models of films' anneals and transistors' drift that were built on like calculations have missed their tests against measurements."}, "density_g/cm³": 6.74, "sites": "12 in 6 cells, each chosen at random, apart from its cell's others", "of_which_are_in_a_lower_form_of_their_cell,_to_which_the_defect_led,_and_needn't_be_typical": 3, "mean_gap_eV": {"r²SCAN": 1.05, "HSE06": 2.02, "DD-PBE0": 2.71, "HISS": 2.97, "HSE06, relaxed": 2.12}, "sites_that_trap_no_further_electrons_in_r²SCAN,_which_alone_searched_them": 1, "other_sites_by_their_stable_charge_at_the_conduction_edge,_before_any_hop": {"r²SCAN": {"+2": 11}, "HSE06": {"+2": 10, "0": 1}, "DD-PBE0": {"+2": 6, "0": 5}, "HISS": {"+2": 6, "0": 5}, "HSE06, relaxed": {"+2": 10, "0": 1}}, "sites_whose_lowest_way_out_found_in_r²SCAN_is_to_ionise,_by_charge": {"0": 11}, "the level (+2/0) from the conduction edge, in eV": {"sites": 11, "mean": {"HSE06": 0.48, "DD-PBE0": 0.18, "HISS": 0.13, "HSE06, relaxed": 0.41}, "standard_deviation": {"r²SCAN": 0.41, "HSE06": 0.4, "DD-PBE0": 0.4, "HISS": 0.43, "HSE06, relaxed": 0.37}, "least": {"r²SCAN": 0.12, "HSE06": -0.06, "DD-PBE0": -0.37, "HISS": -0.49, "HSE06, relaxed": -0.11}, "most": {"r²SCAN": 1.44, "HSE06": 1.15, "DD-PBE0": 0.86, "HISS": 0.79, "HSE06, relaxed": 1.09}, "HSE06's_mean_by_the_metals": {"In3Sb": "0.60 at 4 sites", "In4": "0.53 at 3 sites"}, "note": "It leaves out the 1 at which r²SCAN traps nothing, which probably lowers it. At 2 of the film's sites the form at charge 0 lies over 1 eV above another trap that its search found, and such sites raise the mean. At 3 of those 11 sites it rests on a form that is shallow in r²SCAN, with a filled level over the conduction edge or within 0.3 eV of it, and half or more of such forms ionised in a larger cell of an In–Ga–Zn oxide."}, "the level (+2/0) from the conduction edge once each charge has made the most downhill of its lowest few hops, if any, in eV": {"sites": 11, "mean": {"r²SCAN": 0.86, "HSE06": 0.71, "DD-PBE0": 0.4, "HISS": 0.35, "HSE06, relaxed": 0.64}, "standard_deviation": {"r²SCAN": 0.41, "HSE06": 0.42, "DD-PBE0": 0.42, "HISS": 0.47, "HSE06, relaxed": 0.39}, "least": {"r²SCAN": 0.19, "HSE06": 0.02, "DD-PBE0": -0.29, "HISS": -0.38, "HSE06, relaxed": -0.03}, "HSE06's_mean_by_the_metals": {"In3Sb": "0.76 at 4 sites", "In4": "1.00 at 3 sites"}, "note": "It leaves out the 1 at which r²SCAN traps nothing, which probably lowers it. At 2 of the film's sites the form at charge 0 lies over 1 eV above another trap that its search found, and such sites raise the mean. At 3 of those 11 sites it rests on a form that is shallow in r²SCAN, with a filled level over the conduction edge or within 0.3 eV of it, and half or more of such forms ionised in a larger cell of an In–Ga–Zn oxide."}, "the level (+2/0) from the conduction edge with both charges at the chosen site, before any settling elsewhere, in eV": {"sites": 10, "mean": {"r²SCAN": 0.48, "HSE06": 0.33, "DD-PBE0": 0.03, "HISS": -0.02, "HSE06, relaxed": 0.26}, "standard_deviation": {"r²SCAN": 0.32, "HSE06": 0.31, "DD-PBE0": 0.31, "HISS": 0.33, "HSE06, relaxed": 0.31}, "least": {"r²SCAN": 0.06, "HSE06": -0.13, "DD-PBE0": -0.44, "HISS": -0.54, "HSE06, relaxed": -0.18}, "most": {"r²SCAN": 1.2, "HSE06": 0.95, "DD-PBE0": 0.65, "HISS": 0.54, "HSE06, relaxed": 0.9}, "HSE06's_mean_by_the_metals": {"In3Sb": "0.46 at 3 sites", "In4": "0.46 at 3 sites"}, "note": "It leaves out the 1 at which r²SCAN traps nothing, which probably lowers it. At 2 of the film's sites the form at charge 0 lies over 1 eV above another trap that its search found, and such sites raise the mean. At 2 of those 10 sites it rests on a form that is shallow in r²SCAN, with a filled level over the conduction edge or within 0.3 eV of it, and half or more of such forms ionised in a larger cell of an In–Ga–Zn oxide."}, "the formation energy at charge +2, in eV": {"sites": 12, "mean": {"r²SCAN": 2.14, "HSE06": 2.24, "DD-PBE0": 2.86, "HISS": 3.39, "HSE06, relaxed": 2.37}, "standard_deviation": {"HISS": 0.68, "HSE06, relaxed": 0.6}, "least": {"r²SCAN": 1.41, "HSE06": 1.37, "DD-PBE0": 1.99, "HISS": 2.32, "HSE06, relaxed": 1.45}, "most": {"r²SCAN": 3.19, "HSE06": 3.37, "DD-PBE0": 4.0, "HISS": 4.7, "HSE06, relaxed": 3.42}, "HSE06's_mean_by_the_metals": {"In2Sb": "2.33 at 3 sites", "In3Sb": "2.06 at 5 sites"}}, "the formation energy at charge 0, in eV": {"sites": 11, "mean": {"r²SCAN": 3.35, "HSE06": 3.14, "DD-PBE0": 3.16, "HISS": 3.59, "HSE06, relaxed": 3.14}, "standard_deviation": {"r²SCAN": 0.61, "HISS": 0.54}, "least": {"r²SCAN": 2.3, "HSE06": 2.23, "DD-PBE0": 2.23, "HISS": 2.74, "HSE06, relaxed": 2.21}, "most": {"r²SCAN": 4.57, "HSE06": 4.16, "DD-PBE0": 4.18, "HISS": 4.43, "HSE06, relaxed": 4.15}, "HSE06's_mean_by_the_metals": {"In3Sb": "3.08 at 4 sites", "In4": "3.36 at 3 sites"}, "note": "At 2 of the film's sites the form at charge 0 lies over 1 eV above another trap that its search found, and such sites raise the mean. At 3 of those 11 sites it rests on a form that is shallow in r²SCAN, with a filled level over the conduction edge or within 0.3 eV of it, and half or more of such forms ionised in a larger cell of an In–Ga–Zn oxide."}, "the trapped electrons' Kohn–Sham level, where it's the highest filled one, at charge 0, from the conduction edge, in eV": {"sites": 10, "mean": {"r²SCAN": -0.42, "HSE06": -0.94, "DD-PBE0": -1.59, "HSE06, relaxed": -1.1}, "standard_deviation": {"r²SCAN": 0.27, "HSE06": 0.37, "DD-PBE0": 0.39, "HISS": 0.48, "HSE06, relaxed": 0.31}, "least": {"r²SCAN": -0.92, "HSE06": -1.63, "DD-PBE0": -2.3, "HISS": -2.36, "HSE06, relaxed": -1.67}, "most": {"r²SCAN": 0.02, "HSE06": -0.31, "DD-PBE0": -0.92}, "HSE06's_mean_by_the_metals": {"In3Sb": "-0.71 at 4 sites", "In4": "-0.97 at 3 sites"}, "note": "It leaves out any site whose level is buried in the valence band in one of these methods, and so may be too shallow. At 3 of those 10 sites it rests on a form that is shallow in r²SCAN, with a filled level over the conduction edge or within 0.3 eV of it, and half or more of such forms ionised in a larger cell of an In–Ga–Zn oxide."}, "the barrier of the lowest hop found at charge +2 (the vacancy moves), in eV": {"sites": 10, "standard_deviation": {"r²SCAN": 0.23, "HSE06": 0.21, "DD-PBE0": 0.21, "HISS": 0.23, "HSE06, relaxed": 0.21}, "least": {"r²SCAN": 0.31, "HSE06": 0.33, "DD-PBE0": 0.33, "HISS": 0.31, "HSE06, relaxed": 0.31}, "most": {"r²SCAN": 1.05, "HSE06": 1.0, "DD-PBE0": 1.0, "HSE06, relaxed": 0.99}}, "log10 of the rate per second of the lowest hop found at charge +2 (the vacancy moves), at 100 °C": {"sites": 10, "mean": {"r²SCAN": 6.1, "HSE06": 5.5, "DD-PBE0": 5.5, "HISS": 4.5, "HSE06, relaxed": 5.7}, "standard_deviation": {"r²SCAN": 3.2, "HSE06": 2.8, "DD-PBE0": 2.8, "HISS": 3.1, "HSE06, relaxed": 2.8}}, "log10 of the rate per second of the lowest hop found at charge +2 (the vacancy moves), at 250 °C": {"sites": 10, "mean": {"r²SCAN": 8.1, "HSE06": 7.7, "DD-PBE0": 7.7, "HISS": 7.0, "HSE06, relaxed": 7.8}, "standard_deviation": {"r²SCAN": 2.3, "HSE06": 2.0, "DD-PBE0": 2.0, "HISS": 2.2, "HSE06, relaxed": 2.0}}, "log10 of the rate per second of the lowest hop found at charge +2 (the vacancy moves), at 400 °C": {"sites": 10, "mean": {"r²SCAN": 9.2, "HSE06": 8.9, "DD-PBE0": 8.9, "HISS": 8.3, "HSE06, relaxed": 9.0}, "standard_deviation": {"r²SCAN": 1.9, "HSE06": 1.6, "DD-PBE0": 1.6, "HSE06, relaxed": 1.6}}}